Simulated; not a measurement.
{"formula": "Sc3Au2Zn", "space_group": "P-3m1", "property": "electric field gradients and quadrupole couplings", "method": {"name": "r²SCAN", "program": "dft", "known_error": "These runs use's own PAW data, which differ from the ground state's."}, "notes": ["The gradients are for atoms at rest. Vzz is the tensor's principal value of largest size. A coupling is the size of eQVzz/h, for the isotope's tabulated quadrupole moment Q (Stone, IAEA, INDC(NDS)-0833, 2021). A site's number counts its element's sites in the structure's order.", "Spin–orbit coupling is left out, which can move the gradients at and beside Au. In our tests it moved some heavy elements' by next to nothing, and Bi's in Bi₂Se₃ by over half."], "caution": "Some of these results are doubtful; see the notes after them.", "structure": {"cell": {"a": 4.754, "c": 11.725}, "sites": [["Sc", "2c", 0, 0, 0.2494], ["Sc", "2d", "1/3", "2/3", 0.0817], ["Sc", "2d", "1/3", "2/3", 0.5791], ["Au", "1a", 0, 0, 0], ["Au", "1b", 0, 0, 0.5], ["Au", "2d", "1/3", "2/3", 0.8157], ["Zn", "2d", "1/3", "2/3", 0.3281]], "relaxed_in": "r²SCAN", "starting_structure": "a calculated one from the Alexandria database"}, "values": {"sites": {"Sc1": {"Vzz_1e21_V_per_m2": 0.78, "asymmetry": 0.0, "isotope": "45Sc", "quadrupole_coupling_size_MHz": 4.13, "highest_NQR_line_MHz": 0.885}, "Sc2": {"Vzz_1e21_V_per_m2": 0.21, "asymmetry": 0.0, "isotope": "45Sc", "quadrupole_coupling_size_MHz": 1.13, "highest_NQR_line_MHz": 0.241}, "Sc3": {"Vzz_1e21_V_per_m2": -0.8, "asymmetry": 0.0, "isotope": "45Sc", "quadrupole_coupling_size_MHz": 4.27, "highest_NQR_line_MHz": 0.916}, "Au1": {"Vzz_1e21_V_per_m2": 2.34, "asymmetry": 0.0, "Vzz_axis": "along c (towards a neighbouring Sc)", "isotope": "197Au", "quadrupole_coupling_size_MHz": 31.0, "highest_NQR_line_MHz": 15.5}, "Au2": {"Vzz_1e21_V_per_m2": 1.41, "asymmetry": 0.0, "Vzz_axis": "along c (towards a neighbouring Sc)", "isotope": "197Au", "quadrupole_coupling_size_MHz": 18.7, "highest_NQR_line_MHz": 9.33}, "Au3": {"Vzz_1e21_V_per_m2": 5.12, "asymmetry": 0.0, "Vzz_axis": "along c (towards a neighbouring Sc)", "isotope": "197Au", "quadrupole_coupling_size_MHz": 67.7, "highest_NQR_line_MHz": 33.9}, "Zn": {"Vzz_1e21_V_per_m2": -0.81, "asymmetry": 0.0, "isotope": "67Zn", "quadrupole_coupling_size_MHz": 2.38, "highest_NQR_line_MHz": 0.715}}}, "ground_state": {"method": "r²SCAN", "program": "dft", "energy_above_hull_meV_per_atom": 6, "magnetic_order": "none"}, "notes_on_the_results": {"notes": ["At Au2, a coarser mesh of k-points changes the gradient by 20%.", "By Löwdin's projections in the DFT code, Au1's d orbitals hold 9.60 electrons, and dxy + dx²−y² − (dxz + dyz)/2 − dz² is −0.01, with z along the axis of Vzz; Au2's d orbitals hold 9.57 electrons, and dxy + dx²−y² − (dxz + dyz)/2 − dz² is −0.01, with z along the axis of Vzz; Au3's d orbitals hold 9.58 electrons, and dxy + dx²−y² − (dxz + dyz)/2 − dz² is 0.00, with z along the axis of Vzz. These counts move charge from anions to cations, so they compare only between sites with like neighbours, and to about 0.03 electron. A positive imbalance makes Vzz more positive, but uneven p orbitals, which aren't counted, often outweigh it.", "The gradient at Au1, Au2 and Au3 is less sure than the known error says. Those of linear gold(I) were 11 to 38% too small, and those of square-planar gold(III) up to 1.9 mm/s off, most of all where the measured one is near zero.", "At Sc1, Sc2, Sc3 and Zn, a coarser mesh of k-points may change the gradient by up to a quarter, or by 0.04 × 10²¹ V/m² where it is small.", "The remaining notes are on the crystal's structure and ground state.", "Learned potentials relaxed some other structures of this formula and put them higher, and DFT didn't calculate them, so one may still be lower."]}, "run_times": {"this_property": ["r²SCAN single point with electric field gradients (12 atoms, 882 k-points): 37 s on 4 vCPUs (Intel Xeon).", "r²SCAN single point with electric field gradients on a coarser k-mesh as a check (12 atoms, 540 k-points): 22 s on 4 vCPUs (Intel Xeon).", "r²SCAN single point (12 atoms, 540 k-points): 7 s on 16 vCPUs (AMD EPYC).", "Together these used 5.8 vCPU-minutes."]}}